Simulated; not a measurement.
{"formula": "C12H14Br2N2PdS", "space_group": "P-1", "property": "orbital make-up of the electronic states", "method": {"name": "r²SCAN+rVV10, with Löwdin's projections of the states", "program": "our DFT code", "known_error": "In our tests on 61 crystals, our DFT code and VASP agreed within 0.05 eV on a centre and 1 point on a share nine times in ten, but another choice of orbitals often changes a share by 10 to 60% of itself, and typically moves a centre by 0.1 eV, or by 0.3 for an early metal's d and 0.7 for a metal's p."}, "notes": ["Our DFT code projects the states on free atoms' orbitals, made orthogonal by Löwdin's method, and our own script averages over energy, so counts and shares are approximate.", "A shell's centre is the mean energy of the middle 80% of its filled states, over all its element's atoms, and its marks are the means around their 10% and 90% points. Its count includes its share of the bonds, so a formally empty shell has one too.", "Energies are from the valence-band top, and states are counted down to −12 eV. A shell may have gaps between its marks, so its centre is a mean and needn't be a level. Weight in a distant band can pull a mark far out, and the centre too.", "The shares of the highest filled and the lowest empty state are means over any states that are degenerate with them. Those within 0.3 eV can differ, since a flatter band nearby can outweigh that state.", "The rest of the states lies in shells that aren't named, such as most elements' outer s, or in no orbital, as between the atoms. Most metals' empty p shells aren't projected on, so their neighbours' counts and shares take in part of that weight.", "These states are calculated without spin–orbit coupling, which would split Br 4p.", "The remaining notes are on the crystal's structure and ground state.", "In a crystal of molecules, the gap in r²SCAN+rVV10 was typically 35 to 45% narrower than by G₀W₀ in our tests."], "caution": "Some of these results are doubtful; see the notes after them.", "values": {"filled_shells": {"N 2p": {"electrons_per_atom": 3.0, "centre_eV": -6.02, "lower_mark_eV": -10.5, "upper_mark_eV": -1.8}, "H 1s": {"electrons_per_atom": 0.7, "centre_eV": -5.96, "lower_mark_eV": -10.1, "upper_mark_eV": -3.4}, "Pd 4d": {"electrons_per_atom": 8.9, "centre_eV": -1.79, "lower_mark_eV": -4.5, "upper_mark_eV": -0.2}, "C 2p": {"electrons_per_atom": 2.9, "centre_eV": -5.16, "lower_mark_eV": -9.4, "upper_mark_eV": -1.3}, "S 3p": {"electrons_per_atom": 3.8, "centre_eV": -3.83, "lower_mark_eV": -7.4, "upper_mark_eV": -0.8}, "Br 4p": {"electrons_per_atom": 5.5, "centre_eV": -1.14, "lower_mark_eV": -2.8, "upper_mark_eV": -0.2}}, "shares_within_0.3_eV_of_the_valence_band_top_percent": {"Br 4p": 44, "Pd 4d": 33, "C 2p": 11, "S 3p": 7, "N 2p": 2, "H 1s": 1, "the rest": 3}, "shares_within_0.3_eV_of_the_conduction_band_bottom_percent": {"Pd 4d": 35, "Br 4p": 21, "C 2p": 13, "S 3p": 12, "H 1s": 2, "the rest": 17}, "shares_of_the_highest_filled_state_percent": {"Pd 4d": 44, "Br 4p": 25, "S 3p": 21, "C 2p": 4, "H 1s": 1, "the rest": 5}, "shares_of_the_lowest_empty_state_percent": {"Pd 4d": 36, "Br 4p": 20, "C 2p": 13, "S 3p": 11, "H 1s": 3, "the rest": 18}}, "structure": {"cell": {"a": 8.357, "b": 9.579, "c": 9.785, "alpha": 106.86, "beta": 104.1, "gamma": 102.15}, "sites": [["N", "2i", 0.0951, 0.3482, 0.3318], ["N", "2i", 0.3264, 0.5401, 0.4333], ["H", "2i", 0.0312, 0.8881, 0.782], ["H", "2i", 0.066, 0.7707, 0.8888], ["H", "2i", 0.049, 0.3371, 0.5369], ["H", "2i", 0.0683, 0.8932, 0.1968], ["H", "2i", 0.0952, 0.0891, 0.4386], ["H", "2i", 0.1677, 0.7708, 0.748], ["H", "2i", 0.2721, 0.0899, 0.6797], ["H", "2i", 0.3477, 0.5845, 0.6672], ["H", "2i", 0.3705, 0.8777, 0.091], ["H", "2i", 0.365, 0.7012, 0.9573], ["H", "2i", 0.4432, 0.9052, 0.6796], ["H", "2i", 0.4488, 0.2774, 0.4442], ["H", "2i", 0.5071, 0.7658, 0.144], ["H", "2i", 0.5047, 0.6541, 0.3566], ["Pd", "2i", 0.2416, 0.4222, 0.1011], ["C", "2i", 0.0517, 0.7786, 0.7781], ["C", "2i", 0.1295, 0.3943, 0.4863], ["C", "2i", 0.1522, 0.8982, 0.3031], ["C", "2i", 0.1667, 0.0071, 0.4384], ["C", "2i", 0.2164, 0.4378, 0.2988], ["C", "2i", 0.2429, 0.7916, 0.3033], ["C", "2i", 0.2676, 0.008, 0.5745], ["C", "2i", 0.2747, 0.5162, 0.5506], ["C", "2i", 0.3519, 0.7959, 0.4393], ["C", "2i", 0.3606, 0.9037, 0.5742], ["C", "2i", 0.3825, 0.7632, 0.0747], ["C", "2i", 0.4487, 0.6812, 0.4471], ["S", "2i", 0.2072, 0.6585, 0.119], ["Br", "2i", 0.2514, 0.3893, 0.8399], ["Br", "2i", 0.2855, 0.17, 0.0834]], "relaxed_in": "r²SCAN+rVV10", "starting_structure": "a measured one from the Crystallography Open Database"}, "ground_state": {"method": "r²SCAN+rVV10", "program": "our DFT code", "energy_above_hull_meV_per_atom": 229, "magnetic_order": "none"}, "notes_on_the_results": {"notes": ["What a shell has below the lowest energy that is counted, as in the 2s bands of N, O and F, is left out, so its count can be short. That limit may run through a band here, so the marks and centres of N 2p and H 1s may depend on it."]}, "run_times": {"this_property": ["Our DFT code, r²SCAN+rVV10 single point with density of states (64 atoms, 36 k-points, 7×7×7 k-mesh for the density of states): 3.3 min on 16 vCPUs (Intel Xeon)."]}}